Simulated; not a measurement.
{"formula": "ZnBeSe2", "space_group": "I-42d", "property": "point defect", "of": {"defect": "Be on Zn's site"}, "method": {"name": "r²SCAN supercell at one k-point, searched from several starting structures in PBEsol, corrected for its size, and set against HSE06's band edges", "program": "VASP 6.6.1, with our DFT code for the band edges and the permittivity, and pydefect 0.10.1 for the correction", "known_error": "This sort of defect wasn't checked systematically, but donors' levels deeper than 0.1 eV were 0.4 eV from measured ones on average, and anion vacancies' 0.6 eV; formation energies were 0.5 eV off for Schottky and Frenkel pairs, nearly all in halides, and a like calculation of neutral oxygen vacancies was 0.8 eV off."}, "notes": ["Charges from +2 to −2 were calculated, in a supercell of 48 atoms whose images lie 10.1 Å apart. There, at one mean-value k-point, away from Γ, VASP relaxed 17 defect structures with PBEsol, and then, with r²SCAN, the best at each charge that the defect held. A relaxation stops, often at its first step in the second functional, once it is predicted to gain under 4 meV more in the first or 8 meV in the second, and that gain is counted. One that runs out of steps may have up to 50 meV left. The size correction (after Kumagai and Oba) uses a static permittivity of 8.6 to 8.7 by axis.", "An electron that might trap itself beside it wasn't sought. Only the nearest neighbours are listed, so longer bonds may be left out. HSE06 often makes so wide a gap too narrow, by a few tenths of an eV or, in the widest, by over 2 eV, so levels may lie further from one edge or both than is given, and one just inside the true gap may be missed. The edges' error also passes into the formation energies of charged states, and of those with a shallow or localised carrier.", "The remaining notes are on the crystal's structure and ground state.", "The gap in r²SCAN is typically 20 to 30% too narrow, by our tests."], "structure": {"cell": {"a": 5.434, "c": 10.711}, "sites": [["Zn", "4a", 0, 0, 0], ["Be", "4b", 0, 0, 0.5], ["Se", "8d", 0.2815, 0.25, 0.125]], "relaxed_in": "r²SCAN", "starting_structure": "a calculated one, made by putting other elements into a structure from the Materials Project or the Crystallography Open Database and relaxing it with the learned potential PET-OMat"}, "values": {"host_band_gap_eV": 3.61, "stable_charges": [0], "transition_levels": [], "formation_energy_with_fermi_level_at_valence_band_top_eV": {"0": 0.09, "-2": 7.68}, "formation_energy_with_fermi_level_in_mid_gap_eV": 0.09, "growth_for_these_energies": {"favours_the_defect": "most", "chemical_potentials_from_elements_at_0_K_eV": {"Be": -0.18, "Zn": 0.0}, "in_equilibrium_with": ["the phases into which the crystal would decompose, in its place", "solid BeSe from the Materials Project", "solid ZnSe from the Materials Project"]}}, "ground_state": {"method": "r²SCAN", "program": "our DFT code", "energy_above_hull_meV_per_atom": 10, "magnetic_order": "none"}, "notes_on_the_results": {"notes": ["Aligned by the mean electrostatic potential, HSE06's valence-band top lies 0.34 eV below r²SCAN's, and its conduction-band bottom 0.11 eV above r²SCAN's, whose gap is 3.16 eV with the supercell's settings. Unless it is said below, a deep level stays put while those edges move, so its depth changes by that edge's shift.", "The defect is neutral at every Fermi level, with no level in the gap. No negative state was found to be stable in the gap (though the crossing (0/−2) lies only 0.18 eV inside the conduction band).", "At a charge of 0, it has 4 Se at 2.28 Å, where Zn had 4 Se at 2.45 Å.", "At a charge of −2 it or the atoms near it can rearrange, but the best such structure that was found misses being stable by 0.37 eV where it comes nearest: it has 3 Se at 2.24 to 2.29 Å, 1 Zn at 2.28 Å and 1 Be at 2.28 Å, where Zn had 4 Se at 2.45 Å (of which 1 Se is now 3.28 Å away), and lies 0.9 Å off the site, and one Be atom has moved 0.9 Å towards the defect's site.", "These energies put the crystal 10 meV per atom above its competing phases of other formulas, which is within the functional's error, so it is taken as level with them, which narrows the chemical potentials' range or fixes them."]}, "run_times": {"this_property": ["Our DFT code, r²SCAN single point (8 atoms, 75 k-points): 7 s on 4 vCPUs (AMD EPYC).", "Our DFT code, HSE06 single point with band energies (8 atoms, 32 k-points, bands at 1 k-point): 26 s on 16 vCPUs (AMD EPYC).", "Our DFT code, r²SCAN single point with band energies (8 atoms, 147 k-points, bands at 4 k-points): 8 s on 4 vCPUs (AMD EPYC).", "Our DFT code, r²SCAN DFPT Γ-point phonons, permittivity and Born charges with their ground state (8 atoms, 75 k-points, further k-points of its own for the field's response): 17 s on 16 vCPUs (AMD EPYC).", "pydefect, finite-size charge corrections, 14 runs: 2 to 3 s each on 4 vCPUs (AMD EPYC), summing to 29 s.", "Its runs, timed or not, include those on the perfect crystal, and any on an element, but not those behind its hull of competing phases."]}}